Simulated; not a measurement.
{"formula": "AsP3", "space_group": "Pm", "property": "band gap", "method": {"name": "HSE06, without phonons or spin–orbit coupling, but for the values that name the coupling", "program": "dft", "known_error": "In our tests on 27 semiconductors to which it gave under 1 eV, HSE06 missed the measured gap by 0.2 eV on average."}, "notes": ["HSE06's band edges were sought on its k-mesh, at points where the ground state's bands lie at or near their edges, and where its own levels pointed to a narrower gap. So a place that symmetry doesn't fix is usually taken from those bands, and is only rough.", "Coordinates of k are in the reciprocal axes of the conventional cell."], "structure": {"cell": {"a": 4.569, "b": 3.377, "c": 5.617, "beta": 102.8}, "sites": [["As", "1a", 0, 0, 0], ["P", "1a", 0.286, 0, 0.4107], ["P", "1b", 0.6062, 0.5, 0.4066], ["P", "1b", 0.6556, 0.5, 0.0192]], "relaxed_in": "r²SCAN+rVV10", "starting_structure": "a calculated one from the Alexandria database"}, "values": {"band_gap_eV": 0.56, "gap_type": "indirect", "valence_top_at": "near k = (0.09, 0, −0.2)", "conduction_bottom_at": "zone-boundary point k = (0, 0, 0.5)", "least_direct_gap_eV": 0.78, "least_direct_gap_at": "zone-boundary point k = (0, 0, 0.5)", "band_gap_with_spin_orbit_eV": 0.55}, "ground_state": {"method": "r²SCAN+rVV10", "program": "dft", "energy_above_hull_meV_per_atom": 38, "band_gap_eV": 0.17, "magnetic_order": "none"}, "notes_on_the_results": {"notes": ["The gap with spin–orbit coupling is HSE06's, less the 0.01 eV that the coupling takes from the gap in r²SCAN on this structure."]}, "run_times": {"this_property": ["HSE06 single point with band energies, 2 runs (4 atoms, 160 k-points): 12 s (bands at 5 k-points) and 14 s (bands at 4 k-points) on 16 vCPUs (AMD EPYC).", "r²SCAN single point, 2 runs (4 atoms): 5 s (120 k-points) and 12 s (420 k-points) on 4 vCPUs (AMD EPYC).", "r²SCAN single point with band energies, 3 runs (4 atoms, 240 k-points): from 8 s (bands at 27 k-points) to 15 s (bands at 400 k-points) on 4 vCPUs (AMD EPYC), summing to 31 s.", "r²SCAN+SOC single point with band energies (4 atoms, 160 k-points, with a search for the band edges over many further k-points): 11 s on 16 vCPUs (AMD EPYC).", "Together these used 13 vCPU-minutes.", "Of these, the runs added for a study of the band edges with spin–orbit coupling (methods run: r²SCAN, r²SCAN+SOC) used 6.1 vCPU-minutes.", "A calculation may also rest on runs that weren't added for it."]}}